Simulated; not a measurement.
{"formula": "Ir2AuZn4", "space_group": "Cmmm", "property": "orbital make-up of the electronic states", "method": {"name": "r²SCAN, with Löwdin's projections of the states", "program": "our DFT code", "known_error": "In our tests on 61 crystals, our DFT code and VASP agreed within 0.05 eV on a centre and 1 point on a share nine times in ten, but another choice of orbitals often changes a share by 10 to 60% of itself, and typically moves a centre by 0.1 eV, or by 0.3 for an early metal's d and 0.7 for a metal's p."}, "notes": ["Our DFT code projects the states on free atoms' orbitals, made orthogonal by Löwdin's method, and our own script averages over energy, so counts and shares are approximate.", "A shell's centre is the mean energy of the middle 80% of its filled states, over all its element's atoms, and its marks are the means around their 10% and 90% points. Its count includes its share of the bonds, so a formally empty shell has one too.", "In our tests against measurement (in arXiv:1505.05245 and arXiv:2007.11150), r²SCAN put the d states of Zn and Cd 1.6 to 3.2 eV too high.", "Energies are from the Fermi level, and states are counted down to −12 eV, or −17 for Zn 3d. A shell may have gaps between its marks, so its centre is a mean and needn't be a level. Weight in a distant band can pull a mark far out, and the centre too.", "Densities of states are of both spins, and are converged to about 5%, except beside narrow peaks and in dips. Those at the Fermi level are averaged over about 0.1 eV, so beside a steep edge they take in its tail.", "These states are calculated without spin–orbit coupling, which would split Au 5d and Ir 5d."], "caution": "Some of these results are doubtful; see the notes after them.", "structure": {"cell": {"a": 5.899, "b": 8.574, "c": 4.244}, "sites": [["Ir", "4i", 0, 0.2667, 0], ["Au", "2c", 0.5, 0, 0.5], ["Zn", "4f", 0.25, 0.25, 0.5], ["Zn", "4g", 0.2116, 0, 0]], "relaxed_in": "r²SCAN", "starting_structure": "a guess, made by putting other elements into another crystal's structure, and relaxing or resizing it with learned potentials"}, "values": {"filled_shells": {"Ir 5d": {"electrons_per_atom": 8.6, "centre_eV": -2.47, "lower_mark_eV": -5.7, "upper_mark_eV": -0.8}, "Au 5d": {"electrons_per_atom": 9.8, "centre_eV": -5.21, "lower_mark_eV": -7.4, "upper_mark_eV": -2.9}, "Zn 3d": {"electrons_per_atom": 10.0, "centre_eV": -7.2, "lower_mark_eV": -7.7, "upper_mark_eV": -6.2}}, "states_at_the_fermi_level_per_eV_per_atom": 0.26, "mean_states_per_eV_per_atom_in_ranges_from_the_fermi_level": {"−1.5 to 0 eV": 0.57, "−0.3 to 0 eV": 0.32, "0 to 0.3 eV": 0.21, "0 to 1.5 eV": 0.26}, "shares_at_the_fermi_level_percent": {"Ir 5d": 52, "Zn 3d": 3, "Au 5d": 3, "the rest": 42}, "states_at_the_fermi_level_per_eV_per_atom_of_its_element": {"Ir 5d": 0.47, "Au 5d": 0.048, "Zn 3d": 0.013}}, "ground_state": {"method": "r²SCAN", "program": "our DFT code", "energy_above_hull_meV_per_atom": 0, "magnetic_order": "none"}, "notes_on_the_results": {"notes": ["Within 1.5 eV of the Fermi level the density of states, per eV and atom and averaged over about 0.1 eV, is highest (0.85) at −1.20 eV. Within 1.5 eV of the Fermi level it is lowest (0.20) at +0.35 eV.", "The rest of the states lies in shells that aren't named, such as most elements' outer s, or in no orbital, as between the atoms. At the Fermi level it is so large that the named shells are a poor description. Most metals' empty p shells aren't projected on, so their neighbours' counts and shares take in part of that weight."]}, "run_times": {"this_property": ["Our DFT code, r²SCAN single point with density of states (7 atoms, 441 k-points, 3,136-point k-mesh for the density of states): 18 s on 16 vCPUs (AMD EPYC)."]}}